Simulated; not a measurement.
{"formula": "BaCaTe2", "space_group": "Pmmn", "property": "band gap", "method": {"name": "HSE06, without phonons or spin–orbit coupling, but for the values that name the coupling", "program": "dft", "known_error": "In our tests on 150 semiconductors to which it gave 1 to 4 eV, HSE06 missed the measured gap by 0.3 eV on average, and was up to about 1 eV too narrow in ionic ones."}, "notes": ["The change that spin–orbit coupling makes to the gap is from HSE06 made self-consistent with it.", "In our tests on 16 gaps under 4 eV, HSE06 with the coupling was 0.2 eV narrower than measured on average, and it can be 1 eV narrower in an ionic crystal."], "caution": "The crystal's structure or ground state is in some doubt; see the notes after the results.", "values": {"band_gap_eV": 2.21, "gap_type": "direct", "valence_top_at": "Γ", "conduction_bottom_at": "Γ", "least_direct_gap_eV": 2.21, "band_gap_with_spin_orbit_eV": 1.92, "least_direct_gap_with_spin_orbit_eV": 1.92}, "structure": {"origin_choice": 2, "cell": {"a": 4.689, "b": 6.768, "c": 9.477}, "sites": [["Ba", "2a", 0.25, 0.25, 0.1304], ["Ca", "2a", 0.25, 0.25, 0.6202], ["Te", "2b", 0.25, 0.75, 0.1448], ["Te", "2b", 0.25, 0.75, 0.6054]], "relaxed_in": "r²SCAN+rVV10", "starting_structure": "a calculated one from the Alexandria database"}, "ground_state": {"method": "r²SCAN+rVV10", "program": "dft", "energy_above_hull_meV_per_atom": 39, "band_gap_eV": 1.83, "band_gap_with_spin_orbit_eV": 1.57, "magnetic_order": "none"}, "notes_on_the_results": {"notes": ["The remaining notes are on the crystal's structure and ground state.", "Another structure of this formula, one from Alexandria in space group R-3m, lies 13 meV per atom below the crystal."]}, "run_times": {"this_property": ["HSE06 single point, 2 runs (8 atoms): 9 s (18 k-points) and 12 s (32 k-points) on 16 vCPUs (AMD EPYC).", "HSE06+SOC single point (8 atoms, 18 k-points): 37 s on 16 vCPUs (AMD EPYC).", "Together these used 15 vCPU-minutes."]}}